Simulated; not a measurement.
{"series": "recombinative desorption, as the cover of the other sites changes (reaction: H* + H* → H₂(g); crystal: Si; face: (001)-2×1; strain: strained by +3.0% in its plane; at neighbouring atoms of two dimers in one row (Si–H and Si–H))", "what_changes": "the cover of the other sites", "about": "These values are gathered from the members' own records, and the series may have further members that aren't given here. A pair of members is compared in the methods that have both. The methods disagree on it if two put it in opposite orders, each by more than any stated margin, and it's otherwise too close to tell if one is within that margin. Signs are counted likewise. A percentage is null where the mean size is within the margin. Agreement between methods doesn't show that they're right.", "quantities": [{"quantity": "the barrier from the lowest earlier minimum on the surface to the saddle, in eV", "methods_and_checks": ["Plane-wave PAW DFT on slabs in the DFT code, with no zero-point terms. A learned potential proposed the structures, r²SCAN+rVV10 converged them, and any other method is a single point on those. This sort of step missed our check against measurements. Against 6 measured barriers to the desorption of H₂ from Si, Ge and diamond, and of HCl and HBr from Ge, with zero-point terms added and the lowest of our mechanisms for each, r²SCAN+rVV10 was off by 0.33 eV on average (15% of their mean size), and too high in 4. On the same structures the error was 0.34 eV (15%) in HSE06-D3(BJ), 0.43 eV (19%) in rev-vdW-DF2, 0.49 eV (21%) in RPBE. Of 8 differences over 0.3 eV between those cases, r²SCAN+rVV10 had the right sign in 8, and was off by 0.63 eV (39%) on average. Most of the references rest on desorption peaks with an assumed prefactor, and are uncertain by about 15%. The largest misses, on diamond, are each for one mechanism. RPBE has no dispersion term, so can put a state that dispersion binds, as it does a large adsorbed molecule, far too high. The methods' agreement is therefore also counted without it."], "members": [{"member": "H", "r²SCAN+rVV10": 2.35, "HSE06-D3(BJ)": 2.34, "rev-vdW-DF2": 2.1, "RPBE": 2.14}, {"member": "none", "note": "Its own record lists a doubt. In one of its states a bare dimer is flat, and the methods disagree on what that costs.", "r²SCAN+rVV10": 2.27, "HSE06-D3(BJ)": 2.23, "rev-vdW-DF2": 1.98, "RPBE": 2.01}], "agreement": {"margin": 0.03, "all methods but RPBE": {"on_each_member's_sign": {"agree": 2, "disagree": 0}, "on_each_pair's_order": {"agree": 1, "disagree": 0}}, "all methods": {"on_each_member's_sign": {"agree": 2, "disagree": 0}, "on_each_pair's_order": {"agree": 1, "disagree": 0}}, "HSE06-D3(BJ) against r²SCAN+rVV10": {"on_each_member's_sign": {"agree": 2, "disagree": 0}, "on_each_pair's_order": {"agree": 1, "disagree": 0}, "mean_difference": -0.025, "mean_absolute_difference_as_percent_of_the_mean_size": 1.1, "mean_absolute_difference_in_changes_between_members_as_percent_of_their_mean_size": 37.5}, "rev-vdW-DF2 against r²SCAN+rVV10": {"on_each_member's_sign": {"agree": 2, "disagree": 0}, "on_each_pair's_order": {"agree": 1, "disagree": 0}, "mean_difference": -0.27, "mean_absolute_difference_as_percent_of_the_mean_size": 11.7, "mean_absolute_difference_in_changes_between_members_as_percent_of_their_mean_size": 50.0}, "RPBE against r²SCAN+rVV10": {"on_each_member's_sign": {"agree": 2, "disagree": 0}, "on_each_pair's_order": {"agree": 1, "disagree": 0}, "mean_difference": -0.235, "mean_absolute_difference_as_percent_of_the_mean_size": 10.2, "mean_absolute_difference_in_changes_between_members_as_percent_of_their_mean_size": 62.5}}}, {"quantity": "the largest rise on the whole way from the reactants to the products, any desorption included, in eV", "methods_and_checks": ["Plane-wave PAW DFT on slabs in the DFT code, with no zero-point terms. A learned potential proposed the structures, r²SCAN+rVV10 converged them, and any other method is a single point on those. This sort of step missed our check against measurements. Against 6 measured barriers to the desorption of H₂ from Si, Ge and diamond, and of HCl and HBr from Ge, with zero-point terms added and the lowest of our mechanisms for each, r²SCAN+rVV10 was off by 0.33 eV on average (15% of their mean size), and too high in 4. On the same structures the error was 0.34 eV (15%) in HSE06-D3(BJ), 0.43 eV (19%) in rev-vdW-DF2, 0.49 eV (21%) in RPBE. Of 8 differences over 0.3 eV between those cases, r²SCAN+rVV10 had the right sign in 8, and was off by 0.63 eV (39%) on average. Most of the references rest on desorption peaks with an assumed prefactor, and are uncertain by about 15%. The largest misses, on diamond, are each for one mechanism. RPBE has no dispersion term, so can put a state that dispersion binds, as it does a large adsorbed molecule, far too high. The methods' agreement is therefore also counted without it."], "members": [{"member": "H", "r²SCAN+rVV10": 2.35, "HSE06-D3(BJ)": 2.34, "rev-vdW-DF2": 2.2, "RPBE": 2.14}, {"member": "none", "note": "Its own record lists a doubt. In one of its states a bare dimer is flat, and the methods disagree on what that costs.", "r²SCAN+rVV10": 2.27, "HSE06-D3(BJ)": 2.23, "rev-vdW-DF2": 1.98, "RPBE": 2.01}], "agreement": {"margin": 0.03, "all methods but RPBE": {"on_each_member's_sign": {"agree": 2, "disagree": 0}, "on_each_pair's_order": {"agree": 1, "disagree": 0}}, "all methods": {"on_each_member's_sign": {"agree": 2, "disagree": 0}, "on_each_pair's_order": {"agree": 1, "disagree": 0}}, "HSE06-D3(BJ) against r²SCAN+rVV10": {"on_each_member's_sign": {"agree": 2, "disagree": 0}, "on_each_pair's_order": {"agree": 1, "disagree": 0}, "mean_difference": -0.025, "mean_absolute_difference_as_percent_of_the_mean_size": 1.1, "mean_absolute_difference_in_changes_between_members_as_percent_of_their_mean_size": 37.5}, "rev-vdW-DF2 against r²SCAN+rVV10": {"on_each_member's_sign": {"agree": 2, "disagree": 0}, "on_each_pair's_order": {"agree": 1, "disagree": 0}, "mean_difference": -0.22, "mean_absolute_difference_as_percent_of_the_mean_size": 9.5, "mean_absolute_difference_in_changes_between_members_as_percent_of_their_mean_size": 175.0}, "RPBE against r²SCAN+rVV10": {"on_each_member's_sign": {"agree": 2, "disagree": 0}, "on_each_pair's_order": {"agree": 1, "disagree": 0}, "mean_difference": -0.235, "mean_absolute_difference_as_percent_of_the_mean_size": 10.2, "mean_absolute_difference_in_changes_between_members_as_percent_of_their_mean_size": 62.5}}}, {"quantity": "the reaction energy, in eV", "methods_and_checks": ["Plane-wave PAW DFT on slabs in the DFT code, with no zero-point terms. A learned potential proposed the structures, r²SCAN+rVV10 converged them, and any other method is a single point on those. This sort of step missed our check against measurements. Against 6 measured barriers to the desorption of H₂ from Si, Ge and diamond, and of HCl and HBr from Ge, with zero-point terms added and the lowest of our mechanisms for each, r²SCAN+rVV10 was off by 0.33 eV on average (15% of their mean size), and too high in 4. On the same structures the error was 0.34 eV (15%) in HSE06-D3(BJ), 0.43 eV (19%) in rev-vdW-DF2, 0.49 eV (21%) in RPBE. Of 8 differences over 0.3 eV between those cases, r²SCAN+rVV10 had the right sign in 8, and was off by 0.63 eV (39%) on average. Most of the references rest on desorption peaks with an assumed prefactor, and are uncertain by about 15%. The largest misses, on diamond, are each for one mechanism. RPBE has no dispersion term, so can put a state that dispersion binds, as it does a large adsorbed molecule, far too high. The methods' agreement is therefore also counted without it."], "members": [{"member": "H", "r²SCAN+rVV10": 2.26, "HSE06-D3(BJ)": 2.28, "rev-vdW-DF2": 2.2, "RPBE": 2.05}, {"member": "none", "note": "Its own record lists a doubt. In one of its states a bare dimer is flat, and the methods disagree on what that costs.", "r²SCAN+rVV10": 2.07, "HSE06-D3(BJ)": 1.99, "rev-vdW-DF2": 1.69, "RPBE": 1.59}], "agreement": {"margin": 0.03, "all methods but RPBE": {"on_each_member's_sign": {"agree": 2, "disagree": 0}, "on_each_pair's_order": {"agree": 1, "disagree": 0}}, "all methods": {"on_each_member's_sign": {"agree": 2, "disagree": 0}, "on_each_pair's_order": {"agree": 1, "disagree": 0}}, "HSE06-D3(BJ) against r²SCAN+rVV10": {"on_each_member's_sign": {"agree": 2, "disagree": 0}, "on_each_pair's_order": {"agree": 1, "disagree": 0}, "mean_difference": -0.03, "mean_absolute_difference_as_percent_of_the_mean_size": 2.3, "mean_absolute_difference_in_changes_between_members_as_percent_of_their_mean_size": 52.6}, "rev-vdW-DF2 against r²SCAN+rVV10": {"on_each_member's_sign": {"agree": 2, "disagree": 0}, "on_each_pair's_order": {"agree": 1, "disagree": 0}, "mean_difference": -0.22, "mean_absolute_difference_as_percent_of_the_mean_size": 10.2, "mean_absolute_difference_in_changes_between_members_as_percent_of_their_mean_size": 168.4}, "RPBE against r²SCAN+rVV10": {"on_each_member's_sign": {"agree": 2, "disagree": 0}, "on_each_pair's_order": {"agree": 1, "disagree": 0}, "mean_difference": -0.345, "mean_absolute_difference_as_percent_of_the_mean_size": 15.9, "mean_absolute_difference_in_changes_between_members_as_percent_of_their_mean_size": 142.1}}}]}